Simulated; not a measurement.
{"formula": "K3Sm2HoTe6", "space_group": "C2/m", "property": "refractive index and optical absorption", "method": {"name": "r²SCAN+rVV10 by independent particles, moved to HSE06's gap, without excitons, local fields, phonons or spin–orbit coupling", "program": "our DFT code", "known_error": "We have no test with 4f electrons held in the core, and in our tests on 54 other crystals with direct gaps over 1.2 eV, it missed the refractive index measured below the gap by 3% on average."}, "notes": ["If p, d or f levels of Te form a band edge, spin–orbit coupling mixes them, which can brighten a weak or forbidden transition, though not one that parity forbids, and can shrink the spread between polarisations. The 4f electrons of Sm and Ho are held in the core, so every transition from or to them is missing, and the real crystal can absorb light below these onsets.", "The onsets share the error of HSE06's gap. In our tests on six semiconductors with 4f electrons in the core, HSE06's gap was narrower than the measured one, mostly an edge of absorption, by 0.35 eV on average and by up to 0.6.", "Coordinates of k are in the reciprocal axes of the conventional cell.", "The remaining notes are on the crystal's structure and ground state.", "Sm and Ho are calculated as trivalent, with their 4f electrons held in the core, so those moments and levels are left out. Their PAW files are pslibrary's, regenerated with an added f projector that was set by agreement with VASP.", "Sm's empty 4f level may really lie below the conduction band, and narrow the gap.", "The gap in r²SCAN+rVV10 is typically 20 to 30% too narrow, by our tests.", "With spin–orbit coupling a gap in r²SCAN+rVV10 is usually too narrow, so it needn't be nearer the real one than the gap without.", "The ground state's values with spin–orbit coupling are our DFT code's without it, plus the changes that VASP finds in r²SCAN, since our DFT code can't add it with our PAW files that hold 4f electrons in the core."], "caution": "Some of these results are doubtful; see the notes after them.", "structure": {"cell": {"a": 7.792, "b": 13.497, "c": 8.511, "beta": 107.78}, "sites": [["K", "2a", 0, 0, 0], ["K", "4g", 0, 0.3314, 0], ["Sm", "4h", 0, 0.1664, 0.5], ["Ho", "2d", 0, 0.5, 0.5], ["Te", "4i", 0.244, 0, 0.7144], ["Te", "8j", 0.235, 0.3361, 0.7137]], "relaxed_in": "r²SCAN+rVV10", "starting_structure": "a calculated one from the Alexandria database"}, "values": {"refractive_index_at_long_wavelengths": 2.5, "electronic_permittivity": 6.27, "refractive_index_at_589_nm": 2.82, "refractive_index_at_589_nm_by_polarisation": {"perpendicular to the ab plane": 2.59, "along b": 2.92, "along a": 2.92}, "birefringence_at_long_wavelengths": 0.181, "birefringence_at_589_nm": 0.332, "abbe_number": null, "onset_of_direct_absorption_at_1_per_μm_eV": 2.78, "onset_above_band_gap_eV": 0.9, "onset_of_direct_absorption_at_10_per_μm_eV": 2.88, "direct_absorption_at_589_nm_per_μm": 0, "efficiency_of_an_ideal_solar_cell_0.5_μm_thick_by_direct_absorption_percent": 4.7}, "ground_state": {"method": "r²SCAN+rVV10", "program": "our DFT code", "energy_above_hull_meV_per_atom": 1, "magnetic_order_without_4f_moments": "none"}, "notes_on_the_results": {"notes": ["Every transition is moved up by 0.40 eV, which makes the least direct gap 2.53 eV, as in HSE06. The band gap in HSE06 is 1.88 eV, and without phonons nothing is absorbed between the two.", "The transition across r²SCAN+rVV10's least direct gap, at a point near k = (0, 0.84, 0), is forbidden or nearly so: its Kane energy 2|p|²/m is under 0.01 eV. The first transition at that point whose mean Kane energy is 1 eV or more lies 0.45 eV higher.", "Some polarisation reaches 1 per μm at 2.78 eV, and at 2.88 eV all of them do, a spread of 0.10 eV. The first polarisation lies along a and the last perpendicular to the ab plane, 89° apart.", "Up to 10 eV, the mean ε₂, smoothed by 0.1 eV, has peaks of 12 at 3.1 eV and 9.4 at 5.3 eV.", "The mean index rises by 0.4061 from 656 to 486 nm, for an Abbe number of 4.5, which doesn't count, since the crystal absorbs at or near those wavelengths.", "Sunlight (AM1.5G) offers 17.5 mA/cm² above the band gap of 1.88 eV, of which a film 500 nm thick on a mirror, with no reflection at its front, absorbs 3.3 by direct transitions. With only the radiative loss of a perfect absorber with that gap, a film's efficiency would be 4.7%. With so indirect a gap a real film also absorbs with a phonon's help, as silicon does, and could be far more efficient.", "Spin–orbit coupling, which is left out, narrows the least direct gap by an estimated 0.13 eV, and may move the onsets by as much.", "The remaining notes are on the crystal's structure and ground state.", "The ground state's band edges weren't searched for again with spin–orbit coupling, so its gap with that may be too wide."]}, "run_times": {"this_property": ["Our DFT code, HSE06 single point with band energies (12 atoms, 3×3×3 k-mesh, bands at 8 k-points): 6.4 min on 16 vCPUs (Intel Xeon).", "Our DFT code, r²SCAN+rVV10 single point with independent-particle optics (12 atoms, 45 k-points, 166 bands, k·p interpolation between the k-points): 1.8 min on 4 vCPUs (Intel Xeon).", "Our DFT code, r²SCAN+rVV10 single point with independent-particle optics (12 atoms, 45 k-points, 1 k-point for the optics, 40 empty bands): 40 s on 4 vCPUs (Intel Xeon).", "Together these used 1.9 vCPU-hours."]}}